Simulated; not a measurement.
{"formula": "C4H7NO6P2S2", "space_group": "P-1", "property": "band gap", "method": {"name": "HSE06, without phonons or spin–orbit coupling, but for the values that name the coupling", "program": "dft", "known_error": "In our tests on 150 semiconductors to which it gave 1 to 4 eV, HSE06 missed the measured gap by 0.3 eV on average, and was up to about 1 eV too narrow in ionic ones."}, "notes": ["HSE06's band edges were sought on its k-mesh, at points where the ground state's bands lie at or near their edges, and where its own levels pointed to a narrower gap. So a place that symmetry doesn't fix is usually taken from those bands, and is only rough.", "Coordinates of k are in the reciprocal axes of the conventional cell."], "structure": {"cell": {"a": 7.29, "b": 7.718, "c": 8.952, "alpha": 68.11, "beta": 85.3, "gamma": 82.59}, "sites": [["C", "2i", 0.1895, 0.0154, 0.3771], ["C", "2i", 0.2431, 0.8588, 0.5038], ["C", "2i", 0.2614, 0.252, 0.8128], ["C", "2i", 0.2633, 0.1497, 0.5481], ["H", "2i", 0.0167, 0.6691, 0.9051], ["H", "2i", 0.1382, 0.0241, 0.2646], ["H", "2i", 0.1408, 0.3063, 0.3252], ["H", "2i", 0.2404, 0.7147, 0.5165], ["H", "2i", 0.2752, 0.0982, 0.8639], ["H", "2i", 0.2654, 0.7834, 0.1605], ["H", "2i", 0.4279, 0.3721, 0.1237], ["P", "2i", 0.0223, 0.3396, 0.8475], ["P", "2i", 0.4463, 0.3215, 0.896], ["O", "2i", 0.0136, 0.5509, 0.7964], ["O", "2i", 0.0208, 0.7546, 0.9666], ["O", "2i", 0.0973, 0.7326, 0.2408], ["O", "2i", 0.3702, 0.297, 0.0694], ["O", "2i", 0.3892, 0.8299, 0.0945], ["O", "2i", 0.4881, 0.518, 0.7956], ["N", "2i", 0.2006, 0.1766, 0.405], ["S", "2i", 0.3109, 0.3357, 0.5955], ["S", "2i", 0.3123, 0.9154, 0.6573]], "relaxed_in": "r²SCAN+rVV10", "starting_structure": "a measured one from the Crystallography Open Database"}, "values": {"band_gap_eV": 3.87, "gap_type": "indirect", "valence_top_at": "zone-boundary point k = (0.5, 0, 0.5)", "conduction_bottom_at": "zone-boundary point k = (0, 0.5, 0)", "least_direct_gap_eV": 3.97, "least_direct_gap_at": "near k = (0.19, 0.27, 0.19)", "band_gap_with_spin_orbit_eV": 3.87}, "ground_state": {"method": "r²SCAN+rVV10", "program": "dft", "energy_above_hull_meV_per_atom": 165, "band_gap_eV": 3.04, "magnetic_order": "none"}, "notes_on_the_results": {"notes": ["Spin–orbit coupling doesn't change the gap in r²SCAN on this structure, and so is taken not to change HSE06's."]}, "run_times": {"this_property": ["HSE06 single point with band energies (44 atoms, 18 k-points, bands at 7 k-points): 21 s on 16 vCPUs (AMD EPYC).", "r²SCAN single point, 2 runs (44 atoms): 7 s (24 k-points) and 15 s (100 k-points) on 16 vCPUs (AMD EPYC).", "r²SCAN single point with band energies, 3 runs (44 atoms, 24 k-points): from 10 s (bands at 30 k-points) to 27 s (bands at 108 k-points) on 16 vCPUs (AMD EPYC), summing to 51 s.", "r²SCAN+SOC single point with band energies (44 atoms, 24 k-points, with a search for the band edges over many further k-points): 19 s on 16 vCPUs (AMD EPYC).", "Together these used 30 vCPU-minutes.", "Of these, the runs added for a study of the band edges with spin–orbit coupling (methods run: r²SCAN, r²SCAN+SOC) used 25 vCPU-minutes.", "A calculation may also rest on runs that weren't added for it."]}}